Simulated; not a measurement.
{"formula": "PuNi2", "space_group": "Fd-3m", "property": "magnetic ground state among collinear orders", "method": {"name": "r²SCAN", "program": "dft", "known_error": "On compounds of Ce, Yb and the actinides in our tests, it told rightly whether a magnet has a net moment or is an antiferromagnet in 29 of 41, and gave moments to 30 of 43 that have no magnetic order."}, "notes": ["The moments are spins alone, and a site's is that within a sphere whose radius is about 0.4 of its atom's shortest bond.", "The values with spin–orbit coupling rest on a further run, with no atom moved and the spins started along c. All the others leave it out.", "A partly filled 5f shell has several states in r²SCAN, and a calculation can end in one that is up to 0.1 eV per atom above the lowest, with another gap and another ranking of the magnetic orders. In our tests, r²SCAN's volumes for metals with moments on plutonium ran from 6% too small to 10% too large.", "The moments on plutonium are the spins alone, without the orbital moment, which opposes the spin and is usually as large or larger. The real moments on plutonium, and their order, may be quite different, and in many such metals they vanish. With five 5f electrons plutonium's real moment is about 1 μB at most, and with six it is zero, so a larger spin here doesn't mean a larger real moment.", "The fillings of the 5f orbitals in these states weren't compared, so some of the difference between them may not be a coupling of the spins.", "DFT can miss strong correlation in the 5f bands of plutonium, so the real states at the Fermi level may be quite different.", "r²SCAN can give a metal moments that are too large, or that the real one lacks, and can choose the wrong order."], "caution": "Some of these results are doubtful; see the notes after them.", "structure": {"origin_choice": 2, "cell": {"a": 7.092}, "sites": [["Pu", "8a", 0.125, 0.125, 0.125], ["Ni", "16d", 0.5, 0.5, 0.5]], "relaxed_in": "r²SCAN", "starting_structure": "a measured one from the Crystallography Open Database"}, "values": {"magnetic_order": "antiferromagnetic", "kind_of_order_is_decided_in_this_method": true, "net_moment_μB_per_formula_unit": 0.0, "site_moments_μB": {"Pu": [4.66, -4.66], "Ni": [0.06, -0.06, 0.0]}, "with_spin_orbit": {"sizes_of_spin_moments_μB": {"Pu": 4.4}}, "without_it_on_the_same_k_points": {"sizes_of_spin_moments_μB": {"Pu": 4.66}}, "list_of_orders": [{"order": "the ground state's order (spins opposed in half of the Pu–Pu pairs at 3.07 Å)", "energy_meV_per_magnetic_atom": -142}, {"order": "spins opposed in 1/4 of the Pu–Pu pairs at 3.07 Å", "energy_meV_per_magnetic_atom": -99}, {"order": "spins opposed in 3/4 of the Pu–Pu pairs at 3.07 Å", "energy_meV_per_magnetic_atom": -27}, {"order": "parallel spins", "energy_meV_per_magnetic_atom": 0}, {"order": "spins opposed in all of the Pu–Pu pairs at 3.07 Å", "energy_meV_per_magnetic_atom": 178}]}, "ground_state": {"method": "r²SCAN", "program": "dft", "energy_above_hull_meV_per_atom": 0}, "notes_on_the_results": {"notes": ["By their coarse meshes of k-points, the list's energies can be several meV off.", "Learned potentials relaxed some other structures of this formula and put them higher, and DFT didn't calculate them, so one may still be lower.", "Spins are opposed in half of the Pu–Pu pairs at 3.07 Å. The spins form alternating (110) layers, 2.5 Å apart.", "This is the lowest state found from five collinear starts. The list's distances and energies, per Pu, are from rougher runs with fewer k-points, on the structure relaxed from parallel spins. With the full k-points, this state lies 143 meV per Pu below parallel spins. Relaxing the crystal in its magnetic order failed or led to another order, so its structure is not its own minimum.", "Spin–orbit coupling takes the ground state's density of states at the Fermi level from 0.51 to 0.80 per eV per atom. So large a change may come from a sharp peak, and is then unreliable."]}}